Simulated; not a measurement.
{"formula": "Cs2NaRuCl6", "space_group": "P-3m1", "property": "altermagnetism and spin splitting", "method": {"name": "r²SCAN+rVV10", "program": "dft", "known_error": "Its classing of a given order agreed with a second analysis for all 137 antiferromagnets in our tests, so it is as sure as the calculated order and structure."}, "notes": ["These values belong to the calculated collinear order, which may well not be the real one, and another order would have others.", "In the calculated order, spins are opposed in all of the Ru–Ru pairs at 6.33 Å and in none at 7.13 Å. The real crystal's pattern can be another.", "The remaining notes are on the crystal's structure and ground state.", "Without a U, the gap in r²SCAN+rVV10 of a compound with moments on an open d shell can be several times too narrow.", "r²SCAN+rVV10 can choose the wrong magnetic order, or give one to a crystal that really has none."], "caution": "The crystal's structure or ground state is in some doubt; see the notes after the results.", "structure": {"cell": {"a": 7.13, "c": 6.328}, "sites": [["Cs", "2d", "1/3", "2/3", 0.2553], ["Na", "1a", 0, 0, 0], ["Ru", "1b", 0, 0, 0.5], ["Cl", "6i", 0.1595, 0.8405, 0.714]], "relaxed_in": "r²SCAN+rVV10", "starting_structure": "a calculated one, made by putting other elements into a structure from the Materials Project or the Crystallography Open Database and relaxing it with the learned potential PET-OMat"}, "values": {"is_altermagnet": false, "largest_spin_moment_within_a_sphere_μB": 0.75}, "ground_state": {"method": "r²SCAN+rVV10", "program": "dft", "energy_above_hull_meV_per_atom": 5, "magnetic_order": "antiferromagnetic", "kind_of_order_is_decided_in_this_method": false}, "notes_on_the_results": {"notes": ["It isn't an altermagnet, since a translation takes one spin's atoms to the other's, which makes the two spins' bands the same at every k-point. None of the orders that were searched is one.", "The remaining notes are on the crystal's structure and ground state.", "The magnetic order is undecided, since the lowest states are too close to rank with confidence.", "A distortion to a lower symmetry strains the crystal by up to 0.4% and shifts atoms by up to 0.02 Å, which is averaged out in the structure that is given.", "The ground state leaves out spin–orbit coupling, which is strong on Ru, and can change or remove the moments, and with them the order and any gap."]}}